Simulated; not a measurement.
{"material": "amorphous Si₀.₉Ti₀.₁O₁.₇₁N₀.₁₉ on Si₃Ge", "family": "amorphous insulators on silicon, germanium and other cubic channels", "design": {"channel": "Si3Ge", "host": "Si", "guest": "Ti", "share": 0.1, "nitrogen": 0.1}, "what": "one periodic stack of amorphous Si₀.₉Ti₀.₁O₁.₇₁N₀.₁₉ and Si₃Ge(001), with two interfaces", "formula": "Ti5Ge24N10O93Si105", "method": "A stack is periodic, with two abrupt interfaces on Si₃Ge(001), and has no native oxide, interlayer, hydrogen or fixed charge. The insulator has just enough extra anions to take the electrons of the faces' cut bonds. The channel is an unstrained, ordered cell of eight atoms, and not a random alloy. The insulator was melted and quenched between the faces by the learned potential PET-MAD, with every mass set to 25 u, under restraints that keep the channel whole, its back bonds free of anions, the anions apart and the film unpolarised. Then r²SCAN relaxed it for up to about eight steps at one k-point, with the channel's inner planes held, and lined up the two sides by the potentials at their atoms. The insulator's edges are medians over 6 cells of the glass alone, which PET-MAD quenched and r²SCAN relaxed. They are from PBE0 with 1/ε∞ of exact exchange, in one snapshot of PET-MAD's zero-point and 300 K vibrations. The channel's edges are HSE06's at r²SCAN's lattice, with the valence edge raised as spin–orbit coupling raises r²SCAN's. The code is our DFT code, but for the channel's lattice and spin–orbit shift and the glass's ε∞, which are VASP's.", "check_against_measurements": {"summary": "This method failed its check, against internal photoemission from one group on 12 channels and photoemission from seven groups on silicon. Between channels, a change in the insulator's conduction edge over the channel's valence edge was 0.68 eV off (root mean square), where 0.5 was allowed and predicting no change gives 0.70. A change of insulator was 0.69 eV off for electrons, against 0.64, and 0.87 for holes, against 0.92. Without silica, both were about twice as far off as predicting no change. Against internal photoemission, the conduction edges of insulators other than silica lay 0.5 eV too low on silicon, on average, and 0.5 eV too high on germanium. Barriers for holes were 0.7 eV too high on average, and Al₂O₃'s and HfO₂'s on silicon 0.9 to 2.3 eV too high. Nine of the alloy channels weren't compared, SiGe among them. The channel's gap, which the barrier for electrons subtracts, is unchecked, as are the density, the permittivity and the bonds.", "properties": {}}, "caveats": ["The potential feels no long-range field, and it sets where the ions near the interface end up, and so the interface's dipole. Melting eight pairs again in r²SCAN moved their mean barriers by up to 0.7 eV, and the standard errors leave that out.", "A stack has a gap if r²SCAN gives it over 0.3 eV at its one k-point. The others are averaged in, and the mean is unsound if they are the majority.", "By our own rule, a cell is partly crystallised if its cations' strongest Bragg peak is over half a perfect crystal's. Glassy ones have 0.15 to 0.4 of it, and some lie between.", "The hybrid's gaps of these glasses can miss those of real films by about 2 eV either way. Silica's is 9.9 eV against a measured 8.9 (Afanas'ev and Stesmans, 2000)."], "against_photoemission": "This very pair wasn't compared. In the check's SiO₂ on Si, the insulator's conduction edge over the channel's valence edge is 0.11 eV below the median of 3 series of measurements (whose values span 0.2 eV), and the barrier for holes is 1.13 eV above the median of 5 series of measurements (whose values span 0.5 eV). Nitrogen moves the valence edge, and this design may miss by another amount.", "this_stack": {"electron_barrier_ev": null, "hole_barrier_ev": null, "r2scan_gap_at_one_k_point_ev": 0.068}, "mean_of_all_stacks": {"electron_barrier_ev": null, "hole_barrier_ev": null, "percent_with_a_gap": 40.0}, "partly_crystallised": false, "strongest_bragg_peak_of_the_cations": 0.23, "mean_atom_of_the_channel_faces": {"bonds_to_insulator_anions": 1.938, "bonds_to_insulator_cations": 0.062, "bonds_along_the_face": 0.0, "share_with_under_four_bonds": 0.188}, "largest_force_left_ev_angstrom": 0.088, "quench_ps": 13.8, "structure_from_learned_potential": {"lattice_angstrom": [[10.99, 0.0, 0.0], [0.0, 10.99, 0.0], [0.0, 0.0, 33.04]], "sites_fractional": [["Si", 0.9807, 0.9943, 0.4145], ["Si", 0.2672, 0.2563, 0.4155], ["Si", 0.0393, 0.5783, 0.4217], ["Si", 0.2814, 0.7515, 0.4165], ["Si", 0.4803, 0.9723, 0.4293], ["Si", 0.7148, 0.2107, 0.4185], ["Si", 0.4578, 0.4707, 0.4235], ["Si", 0.7844, 0.7872, 0.4117], ["Ge", 0.1172, 0.3856, 0.3816], ["Si", 0.3925, 0.122, 0.3772], ["Ge", 0.135, 0.8794, 0.3785], ["Si", 0.3843, 0.6184, 0.3737], ["Ge", 0.6201, 0.3739, 0.3824], ["Si", 0.8716, 0.1342, 0.3748], ["Ge", 0.6211, 0.8844, 0.3746], ["Si", 0.8894, 0.6366, 0.3737], ["Si", 0.0026, 0.2557, 0.3347], ["Ge", 0.2559, 0.0065, 0.3343], ["Si", 0.0089, 0.7604, 0.3323], ["Ge", 0.249, 0.4978, 0.3337], ["Si", 0.5023, 0.2533, 0.3341], ["Ge", 0.7531, 0.0043, 0.3319], ["Si", 0.506, 0.7478, 0.3327], ["Ge", 0.7524, 0.5036, 0.336], ["Si", 0.1236, 0.1264, 0.2911], ["Si", 0.3764, 0.3736, 0.2911], ["Si", 0.1236, 0.6264, 0.2911], ["Si", 0.3764, 0.8736, 0.2911], ["Si", 0.6236, 0.1264, 0.2911], ["Si", 0.8764, 0.3736, 0.2911], ["Si", 0.6236, 0.6264, 0.2911], ["Si", 0.8764, 0.8736, 0.2911], ["Si", 0.9986, 0.0014, 0.2504], ["Si", 0.2514, 0.2486, 0.2504], ["Si", 0.9986, 0.5014, 0.2504], ["Si", 0.2514, 0.7486, 0.2504], ["Si", 0.4986, 0.0014, 0.2504], ["Si", 0.7514, 0.2486, 0.2504], ["Si", 0.4986, 0.5014, 0.2504], ["Si", 0.7514, 0.7486, 0.2504], ["Ge", 0.1236, 0.3736, 0.2088], ["Si", 0.3764, 0.1264, 0.2088], ["Ge", 0.1236, 0.8736, 0.2088], ["Si", 0.3764, 0.6264, 0.2088], ["Ge", 0.6236, 0.3736, 0.2088], ["Si", 0.8764, 0.1264, 0.2088], ["Ge", 0.6236, 0.8736, 0.2088], ["Si", 0.8764, 0.6264, 0.2088], ["Si", 0.9986, 0.2486, 0.1663], ["Ge", 0.2514, 0.0014, 0.1663], ["Si", 0.9986, 0.7486, 0.1663], ["Ge", 0.2514, 0.5014, 0.1663], ["Si", 0.4986, 0.2486, 0.1663], ["Ge", 0.7514, 0.0014, 0.1663], ["Si", 0.4986, 0.7486, 0.1663], ["Ge", 0.7514, 0.5014, 0.1663], ["Si", 0.1236, 0.1264, 0.1247], ["Si", 0.3764, 0.3736, 0.1247], ["Si", 0.1236, 0.6264, 0.1247], ["Si", 0.3764, 0.8736, 0.1247], ["Si", 0.6236, 0.1264, 0.1247], ["Si", 0.8764, 0.3736, 0.1247], ["Si", 0.6236, 0.6264, 0.1247], ["Si", 0.8764, 0.8736, 0.1247], ["Si", 0.9946, 0.0053, 0.0842], ["Si", 0.2454, 0.2569, 0.0835], ["Si", 0.9911, 0.5025, 0.0854], ["Si", 0.2551, 0.7499, 0.0853], ["Si", 0.5019, 0.0018, 0.0826], ["Si", 0.7531, 0.2477, 0.0818], ["Si", 0.4966, 0.5023, 0.0812], ["Si", 0.7452, 0.7561, 0.0853], ["Ge", 0.1045, 0.3744, 0.0425], ["Si", 0.3835, 0.1411, 0.0439], ["Ge", 0.1224, 0.8718, 0.0465], ["Si", 0.3812, 0.6449, 0.0402], ["Ge", 0.6303, 0.3784, 0.0391], ["Si", 0.8681, 0.1122, 0.0391], ["Ge", 0.6412, 0.8887, 0.0401], ["Si", 0.8674, 0.6302, 0.0465], ["Si", 0.0102, 0.2194, 0.9987], ["Ge", 0.2399, 0.0201, 0.0076], ["Si", 0.0024, 0.7403, 0.0064], ["Ge", 0.2123, 0.5385, 0.0084], ["Si", 0.5291, 0.2273, 0.9982], ["Ge", 0.7974, 0.9549, 0.9795], ["Si", 0.5238, 0.7623, 0.9958], ["Ge", 0.7327, 0.5374, 0.9954], ["O", 0.3791, 0.7047, 0.8516], ["O", 0.2353, 0.7524, 0.6623], ["Si", 0.8242, 0.347, 0.8391], ["O", 0.4978, 0.8795, 0.8818], ["Si", 0.5559, 0.9488, 0.6866], ["O", 0.5446, 0.0786, 0.6622], ["N", 0.7649, 0.3778, 0.5425], ["O", 0.6348, 0.8852, 0.8201], ["O", 0.6736, 0.2414, 0.6115], ["O", 0.7025, 0.8982, 0.5293], ["O", 0.1271, 0.1293, 0.9948], ["O", 0.8595, 0.5321, 0.6007], ["Si", 0.126, 0.0899, 0.7878], ["O", 0.5518, 0.5051, 0.802], ["O", 0.8482, 0.7595, 0.64], ["O", 0.1757, 0.4917, 0.7499], ["N", 0.9059, 0.3489, 0.7939], ["O", 0.754, 0.74, 0.4637], ["Si", 0.347, 0.0196, 0.5109], ["N", 0.4343, 0.8554, 0.7961], ["Si", 0.3296, 0.7844, 0.6974], ["O", 0.0979, 0.4112, 0.9136], ["O", 0.4753, 0.7386, 0.596], ["O", 0.4748, 0.4921, 0.6168], ["O", 0.0337, 0.5927, 0.8102], ["O", 0.5832, 0.0374, 0.5854], ["Si", 0.5509, 0.6162, 0.6081], ["Si", 0.5469, 0.4441, 0.7569], ["O", 0.8155, 0.972, 0.597], ["O", 0.977, 0.8397, 0.8199], ["Si", 0.1589, 0.7527, 0.6203], ["Si", 0.0036, 0.5016, 0.6015], ["O", 0.6405, 0.5787, 0.5719], ["N", 0.5683, 0.0914, 0.8055], ["Ti", 0.9485, 0.2783, 0.6538], ["O", 0.2675, 0.4887, 0.6777], ["O", 0.1333, 0.7209, 0.8664], ["Si", 0.727, 0.7429, 0.6664], ["O", 0.0563, 0.8578, 0.6243], ["Si", 0.3722, 0.7786, 0.5629], ["O", 0.1285, 0.1755, 0.9053], ["O", 0.8774, 0.8937, 0.4266], ["O", 0.7505, 0.2543, 0.4651], ["Si", 0.2876, 0.8652, 0.779], ["Si", 0.5269, 0.1314, 0.9321], ["O", 0.7027, 0.2522, 0.837], ["O", 0.9611, 0.2535, 0.9541], ["Si", 0.6493, 0.8293, 0.49], ["O", 0.466, 0.8532, 0.9615], ["O", 0.9531, 0.3587, 0.4886], ["N", 0.0446, 0.4153, 0.6428], ["Si", 0.8048, 0.3657, 0.4914], ["Si", 0.063, 0.3452, 0.5211], ["N", 0.3773, 0.0669, 0.923], ["Ti", 0.6972, 0.0361, 0.8463], ["O", 0.426, 0.3801, 0.5465], ["O", 0.2163, 0.396, 0.8257], ["O", 0.8298, 0.4619, 0.7263], ["Si", 0.2414, 0.4383, 0.922], ["Si", 0.5594, 0.1472, 0.6183], ["O", 0.2014, 0.3872, 0.5086], ["O", 0.2131, 0.1963, 0.4582], ["O", 0.1715, 0.638, 0.4174], ["Si", 0.5497, 0.9555, 0.7839], ["O", 0.3811, 0.8728, 0.4152], ["O", 0.8128, 0.4876, 0.9565], ["O", 0.5791, 0.0933, 0.9796], ["O", 0.7559, 0.4782, 0.8478], ["O", 0.2848, 0.8198, 0.9141], ["O", 0.6083, 0.6813, 0.8476], ["Si", 0.0229, 0.2842, 0.9099], ["O", 0.0762, 0.1959, 0.5233], ["O", 0.7608, 0.4924, 0.4698], ["Si", 0.7468, 0.582, 0.737], ["O", 0.4467, 0.8526, 0.6782], ["Si", 0.5027, 0.7893, 0.8405], ["Si", 0.6694, 0.5731, 0.8223], ["Si", 0.4076, 0.3756, 0.5959], ["Si", 0.4243, 0.6573, 0.4908], ["Si", 0.0788, 0.7324, 0.8212], ["O", 0.279, 0.8794, 0.7301], ["N", 0.9802, 0.6152, 0.4655], ["O", 0.1036, 0.6473, 0.9872], ["Si", 0.3003, 0.5195, 0.7239], ["O", 0.3515, 0.1606, 0.5287], ["O", 0.8149, 0.0349, 0.8027], ["O", 0.246, 0.8041, 0.5849], ["O", 0.3156, 0.3174, 0.908], ["O", 0.8981, 0.9861, 0.6893], ["O", 0.5705, 0.9674, 0.7351], ["O", 0.6745, 0.8802, 0.6693], ["Si", 0.841, 0.6152, 0.4808], ["O", 0.8268, 0.6258, 0.5295], ["O", 0.9171, 0.3019, 0.8757], ["O", 0.2014, 0.2178, 0.7819], ["O", 0.3245, 0.7231, 0.464], ["N", 0.1205, 0.6035, 0.6128], ["O", 0.0141, 0.0596, 0.4579], ["O", 0.8663, 0.2277, 0.7177], ["Si", 0.7146, 0.0054, 0.5634], ["Si", 0.4043, 0.9053, 0.9185], ["O", 0.4075, 0.4308, 0.7406], ["Si", 0.2997, 0.2736, 0.8152], ["O", 0.0385, 0.0734, 0.8272], ["O", 0.3621, 0.6552, 0.5352], ["O", 0.5025, 0.2714, 0.9512], ["Si", 0.8132, 0.3322, 0.7512], ["O", 0.3519, 0.6584, 0.723], ["O", 0.9203, 0.8348, 0.9809], ["Si", 0.7718, 0.5266, 0.5609], ["O", 0.202, 0.9979, 0.5031], ["O", 0.3993, 0.9063, 0.5378], ["O", 0.3019, 0.1687, 0.8501], ["O", 0.755, 0.6184, 0.7844], ["O", 0.3716, 0.3486, 0.4411], ["Si", 0.5886, 0.2391, 0.8019], ["O", 0.6114, 0.6513, 0.9828], ["O", 0.8447, 0.9811, 0.8723], ["O", 0.0312, 0.4288, 0.5593], ["O", 0.0386, 0.0723, 0.749], ["O", 0.4451, 0.2956, 0.8057], ["O", 0.7587, 0.1354, 0.5445], ["O", 0.7758, 0.6984, 0.71], ["O", 0.4195, 0.0408, 0.4691], ["O", 0.6017, 0.9234, 0.4571], ["O", 0.8986, 0.2491, 0.6005], ["O", 0.5511, 0.7278, 0.5008], ["N", 0.6509, 0.3205, 0.7616], ["Ti", 0.3446, 0.311, 0.5052], ["Si", 0.2699, 0.7016, 0.8833], ["O", 0.6204, 0.0993, 0.8974], ["O", 0.4672, 0.5289, 0.4698], ["O", 0.2777, 0.5694, 0.9047], ["Si", 0.1862, 0.4752, 0.6381], ["Si", 0.9238, 0.9776, 0.8302], ["O", 0.6086, 0.5407, 0.7262], ["Si", 0.9663, 0.1056, 0.7082], ["Ti", 0.0852, 0.4462, 0.7933], ["Si", 0.2769, 0.1767, 0.898], ["O", 0.1929, 0.7581, 0.7913], ["O", 0.6287, 0.6497, 0.648], ["O", 0.2727, 0.4471, 0.9699], ["O", 0.4456, 0.2408, 0.6126], ["Si", 0.7757, 0.2522, 0.5747], ["N", 0.0463, 0.1647, 0.6698], ["O", 0.2305, 0.9907, 0.7946], ["Si", 0.1212, 0.1101, 0.4861], ["Ti", 0.9083, 0.9123, 0.6384], ["O", 0.2659, 0.3949, 0.6064]]}, "structure_after_r2scan": {"lattice_angstrom": [[10.99, 0.0, 0.0], [0.0, 10.99, 0.0], [0.0, 0.0, 33.04]], "sites_fractional": [["Si", 0.9777, 0.9905, 0.4132], ["Si", 0.2655, 0.2492, 0.416], ["Si", 0.0308, 0.5689, 0.4193], ["Si", 0.2731, 0.7433, 0.4124], ["Si", 0.462, 0.9675, 0.428], ["Si", 0.7136, 0.2073, 0.4179], ["Si", 0.4536, 0.4661, 0.422], ["Si", 0.7935, 0.7738, 0.411], ["Ge", 0.1145, 0.3773, 0.3822], ["Si", 0.3915, 0.1165, 0.3773], ["Ge", 0.1322, 0.8785, 0.3782], ["Si", 0.3773, 0.6072, 0.3724], ["Ge", 0.6189, 0.3706, 0.3831], ["Si", 0.8711, 0.1334, 0.3753], ["Ge", 0.6412, 0.8505, 0.3675], ["Si", 0.8862, 0.6278, 0.3705], ["Si", 0.0004, 0.2526, 0.3341], ["Ge", 0.2543, 0.004, 0.3337], ["Si", 0.0071, 0.7591, 0.332], ["Ge", 0.2426, 0.4909, 0.3326], ["Si", 0.5017, 0.2511, 0.3345], ["Ge", 0.7525, 0.0057, 0.332], ["Si", 0.4952, 0.7379, 0.3317], ["Ge", 0.7464, 0.4985, 0.3348], ["Si", 0.1236, 0.1264, 0.2911], ["Si", 0.3764, 0.3736, 0.2911], ["Si", 0.1236, 0.6264, 0.2911], ["Si", 0.3764, 0.8736, 0.2911], ["Si", 0.6236, 0.1264, 0.2911], ["Si", 0.8764, 0.3736, 0.2911], ["Si", 0.6236, 0.6264, 0.2911], ["Si", 0.8764, 0.8736, 0.2911], ["Si", 0.9986, 0.0014, 0.2504], ["Si", 0.2514, 0.2486, 0.2504], ["Si", 0.9986, 0.5014, 0.2504], ["Si", 0.2514, 0.7486, 0.2504], ["Si", 0.4986, 0.0014, 0.2504], ["Si", 0.7514, 0.2486, 0.2504], ["Si", 0.4986, 0.5014, 0.2504], ["Si", 0.7514, 0.7486, 0.2504], ["Ge", 0.1236, 0.3736, 0.2088], ["Si", 0.3764, 0.1264, 0.2088], ["Ge", 0.1236, 0.8736, 0.2088], ["Si", 0.3764, 0.6264, 0.2088], ["Ge", 0.6236, 0.3736, 0.2088], ["Si", 0.8764, 0.1264, 0.2088], ["Ge", 0.6236, 0.8736, 0.2088], ["Si", 0.8764, 0.6264, 0.2088], ["Si", 0.9986, 0.2486, 0.1663], ["Ge", 0.2514, 0.0014, 0.1663], ["Si", 0.9986, 0.7486, 0.1663], ["Ge", 0.2514, 0.5014, 0.1663], ["Si", 0.4986, 0.2486, 0.1663], ["Ge", 0.7514, 0.0014, 0.1663], ["Si", 0.4986, 0.7486, 0.1663], ["Ge", 0.7514, 0.5014, 0.1663], ["Si", 0.1236, 0.1264, 0.1247], ["Si", 0.3764, 0.3736, 0.1247], ["Si", 0.1236, 0.6264, 0.1247], ["Si", 0.3764, 0.8736, 0.1247], ["Si", 0.6236, 0.1264, 0.1247], ["Si", 0.8764, 0.3736, 0.1247], ["Si", 0.6236, 0.6264, 0.1247], ["Si", 0.8764, 0.8736, 0.1247], ["Si", 0.9948, 0.0045, 0.0842], ["Si", 0.2433, 0.257, 0.0835], ["Si", 0.9902, 0.5018, 0.0853], ["Si", 0.2566, 0.748, 0.0851], ["Si", 0.5037, 0.0008, 0.0826], ["Si", 0.7536, 0.246, 0.0812], ["Si", 0.4974, 0.501, 0.081], ["Si", 0.7453, 0.7557, 0.0846], ["Ge", 0.1007, 0.3713, 0.0419], ["Si", 0.3851, 0.1418, 0.0443], ["Ge", 0.1186, 0.8641, 0.0463], ["Si", 0.3797, 0.6396, 0.0395], ["Ge", 0.6289, 0.375, 0.0378], ["Si", 0.8617, 0.1026, 0.039], ["Ge", 0.6428, 0.8902, 0.039], ["Si", 0.8664, 0.628, 0.0457], ["Si", 0.0041, 0.2124, 0.9997], ["Ge", 0.2292, 0.0263, 0.014], ["Si", 0.0015, 0.7337, 0.0043], ["Ge", 0.2112, 0.5324, 0.0079], ["Si", 0.5259, 0.2237, 0.9967], ["Ge", 0.7996, 0.9475, 0.9779], ["Si", 0.5226, 0.7561, 0.9974], ["Ge", 0.7325, 0.5346, 0.9949], ["O", 0.3677, 0.6916, 0.8526], ["O", 0.2183, 0.7435, 0.6631], ["Si", 0.8132, 0.3299, 0.8398], ["O", 0.4878, 0.8658, 0.8823], ["Si", 0.5429, 0.9302, 0.6865], ["O", 0.5334, 0.0589, 0.6606], ["N", 0.7532, 0.3696, 0.5421], ["O", 0.6229, 0.8679, 0.8204], ["O", 0.6553, 0.23, 0.6103], ["O", 0.6876, 0.9046, 0.522], ["O", 0.1254, 0.1273, 0.9919], ["O", 0.8461, 0.5229, 0.6], ["Si", 0.1166, 0.0686, 0.7875], ["O", 0.5391, 0.4888, 0.8018], ["O", 0.8353, 0.7422, 0.6394], ["O", 0.1602, 0.4743, 0.7502], ["N", 0.8946, 0.3338, 0.7943], ["O", 0.7433, 0.7349, 0.4605], ["Si", 0.3328, 0.0053, 0.5137], ["N", 0.4238, 0.8357, 0.7961], ["Si", 0.3155, 0.769, 0.6981], ["O", 0.088, 0.3977, 0.9135], ["O", 0.4586, 0.719, 0.5969], ["O", 0.4662, 0.4731, 0.6168], ["O", 0.0218, 0.5762, 0.8125], ["O", 0.5706, 0.0265, 0.5828], ["Si", 0.5388, 0.5991, 0.6083], ["Si", 0.5342, 0.4262, 0.7573], ["O", 0.8003, 0.9504, 0.5933], ["O", 0.9685, 0.8245, 0.819], ["Si", 0.1431, 0.7381, 0.6213], ["Si", 0.9892, 0.4888, 0.6025], ["O", 0.6265, 0.5704, 0.5703], ["N", 0.5583, 0.073, 0.8045], ["Ti", 0.9317, 0.2668, 0.6563], ["O", 0.2546, 0.4685, 0.6783], ["O", 0.1248, 0.7124, 0.8673], ["Si", 0.7157, 0.7243, 0.6668], ["O", 0.04, 0.844, 0.6225], ["Si", 0.3581, 0.7644, 0.5641], ["O", 0.1163, 0.1616, 0.905], ["O", 0.8766, 0.887, 0.4252], ["O", 0.7439, 0.2459, 0.4652], ["Si", 0.2761, 0.8435, 0.7802], ["Si", 0.5172, 0.1209, 0.932], ["O", 0.6937, 0.2327, 0.8363], ["O", 0.9517, 0.2442, 0.955], ["Si", 0.6382, 0.8356, 0.4826], ["O", 0.4629, 0.8443, 0.9624], ["O", 0.9442, 0.3565, 0.4881], ["N", 0.0296, 0.4001, 0.643], ["Si", 0.7956, 0.3585, 0.4915], ["Si", 0.0527, 0.3396, 0.5211], ["N", 0.3681, 0.0542, 0.9238], ["Ti", 0.6853, 0.0189, 0.8464], ["O", 0.4129, 0.369, 0.5468], ["O", 0.2009, 0.3722, 0.8247], ["O", 0.8171, 0.4412, 0.7255], ["Si", 0.2313, 0.4241, 0.9224], ["Si", 0.5448, 0.1316, 0.6174], ["O", 0.1906, 0.3798, 0.5072], ["O", 0.2116, 0.1855, 0.4583], ["O", 0.1601, 0.6333, 0.4138], ["Si", 0.538, 0.9364, 0.784], ["O", 0.3932, 0.8547, 0.4074], ["O", 0.8037, 0.4791, 0.9546], ["O", 0.5742, 0.0879, 0.979], ["O", 0.7423, 0.4595, 0.8481], ["O", 0.2784, 0.805, 0.9162], ["O", 0.5968, 0.6641, 0.8479], ["Si", 0.0125, 0.271, 0.9106], ["O", 0.0658, 0.1904, 0.5225], ["O", 0.7499, 0.4841, 0.4689], ["Si", 0.7343, 0.5614, 0.737], ["O", 0.4326, 0.8353, 0.6778], ["Si", 0.4923, 0.7738, 0.8416], ["Si", 0.6567, 0.5551, 0.8228], ["Si", 0.3934, 0.3597, 0.5966], ["Si", 0.4098, 0.6625, 0.4868], ["Si", 0.0694, 0.7164, 0.8223], ["O", 0.2678, 0.8633, 0.7314], ["N", 0.9653, 0.6134, 0.4614], ["O", 0.1027, 0.6407, 0.9852], ["Si", 0.2859, 0.5017, 0.7247], ["O", 0.348, 0.1495, 0.5266], ["O", 0.8018, 0.0138, 0.8013], ["O", 0.2292, 0.7828, 0.5845], ["O", 0.3041, 0.3034, 0.9072], ["O", 0.8858, 0.9728, 0.6869], ["O", 0.5587, 0.9473, 0.7348], ["O", 0.6618, 0.8611, 0.669], ["Si", 0.8297, 0.6066, 0.4799], ["O", 0.8147, 0.6174, 0.5282], ["O", 0.9065, 0.2864, 0.8761], ["O", 0.199, 0.1913, 0.7805], ["O", 0.3057, 0.7282, 0.4613], ["N", 0.1056, 0.5891, 0.6146], ["O", 0.0101, 0.0554, 0.4565], ["O", 0.8567, 0.2091, 0.7187], ["Si", 0.7022, 0.9976, 0.5609], ["Si", 0.397, 0.8923, 0.92], ["O", 0.3943, 0.414, 0.741], ["Si", 0.2886, 0.2519, 0.8154], ["O", 0.0236, 0.061, 0.8255], ["O", 0.3561, 0.6515, 0.5319], ["O", 0.494, 0.2631, 0.9496], ["Si", 0.8015, 0.3139, 0.7521], ["O", 0.337, 0.6407, 0.7222], ["O", 0.9224, 0.8282, 0.9777], ["Si", 0.7592, 0.5189, 0.5603], ["O", 0.1878, 0.9902, 0.5052], ["O", 0.3838, 0.8969, 0.5422], ["O", 0.2901, 0.1494, 0.8508], ["O", 0.7424, 0.5978, 0.7843], ["O", 0.3679, 0.3435, 0.441], ["Si", 0.5774, 0.2205, 0.802], ["O", 0.6126, 0.6485, 0.9825], ["O", 0.8338, 0.9669, 0.8712], ["O", 0.0193, 0.4188, 0.5598], ["O", 0.034, 0.0499, 0.7471], ["O", 0.4341, 0.2769, 0.806], ["O", 0.7493, 0.1287, 0.5442], ["O", 0.7658, 0.677, 0.7097], ["O", 0.4025, 0.0037, 0.4709], ["O", 0.6015, 0.9265, 0.4456], ["O", 0.8815, 0.241, 0.6023], ["O", 0.5314, 0.7442, 0.4924], ["N", 0.6387, 0.3027, 0.7616], ["Ti", 0.3344, 0.3027, 0.5052], ["Si", 0.2602, 0.6891, 0.885], ["O", 0.6073, 0.0874, 0.8963], ["O", 0.4576, 0.5353, 0.4663], ["O", 0.2659, 0.5548, 0.9044], ["Si", 0.1717, 0.4594, 0.6391], ["Si", 0.9121, 0.9615, 0.8291], ["O", 0.5964, 0.5211, 0.7258], ["Si", 0.9564, 0.088, 0.708], ["Ti", 0.0706, 0.4303, 0.7944], ["Si", 0.2654, 0.1619, 0.8988], ["O", 0.1826, 0.7337, 0.7911], ["O", 0.6188, 0.631, 0.6475], ["O", 0.2656, 0.4336, 0.9698], ["O", 0.4285, 0.2225, 0.6116], ["Si", 0.7618, 0.2442, 0.5752], ["N", 0.0321, 0.1539, 0.6695], ["O", 0.2142, 0.965, 0.7973], ["Si", 0.1139, 0.1038, 0.4862], ["Ti", 0.8914, 0.8956, 0.6369], ["O", 0.2519, 0.3822, 0.6062]]}, "definitions": "The barrier for holes is the channel's valence edge less the insulator's, and that for electrons is the insulator's conduction edge less the channel's. By our own rule, the glass's valence edge passes over one filled level for every 20 anions, which in oxides usually puts it 0.2 to 0.7 eV under the highest, and with nitrogen can put it further. Its conduction edge passes over up to as many empty levels that are spread over fewer than ten atoms.", "notes_on_the_results": {"why_null": "Most of this design's stacks have no gap, so charge can cross their interfaces and pin the line-up. The mean barriers are left null, as are those of each stack with no gap."}, "run_times": ["r²SCAN and HSE06 on the channel's crystal in our DFT code (8 atoms): 120 s on 16 vCPUs (Intel Xeon).", "melt, quench and vibrations of the glass with PET-MAD, 6 runs (116 atoms): 2,760 to 3,113 s each on 4 vCPUs (AMD EPYC).", "r²SCAN relaxation of the glass in our DFT code, 6 runs (116 atoms): 142 to 260 s each on 16 vCPUs (AMD EPYC).", "levels of the glass in our DFT code, once with HSE06 and twice with dielectric-dependent PBE0, 6 runs (116 atoms): 180 to 379 s each on 16 vCPUs (AMD EPYC, Intel Xeon).", "melt and quench of the insulator on the channel with PET-MAD, 10 runs (237 atoms): 1,111 to 1,862 s each on 16 vCPUs (AMD EPYC).", "r²SCAN relaxation of the stack in our DFT code, 10 runs (237 atoms): 158 to 699 s each on 16 vCPUs (AMD EPYC, Intel Xeon)."]}